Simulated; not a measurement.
{"formula": "PtP2", "space_group": "Pa-3", "property": "point defect", "of": {"defect": "O on P's site"}, "method": {"name": "r²SCAN supercell at one k-point, searched from several starting structures in PBEsol, corrected for its size, and set against HSE06's band edges", "program": "VASP 6.6.1, with our DFT code for the band edges and the permittivity, and pydefect 0.10.1 for the correction", "known_error": "Twenty donors' levels were 0.15 eV from measured ones on average, but the seven deeper than 0.1 eV were 0.4 off and the worst 1.4; formation energies were 0.5 eV off for Schottky and Frenkel pairs, nearly all in halides, and a like calculation of neutral oxygen vacancies was 0.8 eV off."}, "notes": ["O₂ is taken as no richer than at 1000 K and 1 bar, and all else is at 0 K.", "The remaining notes are on the crystal's structure and ground state.", "The gap in r²SCAN is typically 20 to 30% too narrow, by our tests."], "caution": "Some of these results are doubtful; see the notes after them.", "structure": {"cell": {"a": 5.725}, "sites": [["Pt", "4a", 0, 0, 0], ["P", "8c", 0.39, 0.39, 0.39]], "relaxed_in": "r²SCAN", "starting_structure": "a measured one from the Crystallography Open Database"}, "values": {"host_band_gap_eV": 1.68, "stable_charges": [1, 0, -1], "further_charges_may_be_stable": true, "transition_levels": [{"charges": "+1/0", "above_valence_band_eV": 0.86, "below_conduction_band_eV": 0.82}, {"charges": "0/-1", "above_valence_band_eV": 1.14, "below_conduction_band_eV": 0.54}], "formation_energy_with_fermi_level_at_valence_band_top_eV": {"+1": 1.07, "0": 1.94, "-1": 3.08, "-3": 6.48}, "formation_energy_with_fermi_level_in_mid_gap_eV": 1.92, "growth_for_these_energies": {"favours_the_defect": "most", "chemical_potentials_from_elements_at_0_K_eV": {"O": -2.52, "P": -1.1}, "in_equilibrium_with": ["solid Pt₅P₂ from the Materials Project", "solid P₂O₅ from the Materials Project"]}, "unpaired_electrons": {"+1": 0, "0": 1, "-1": 0}, "capture_of_a_carrier": {"charge_before": 0, "captures": "hole", "zero_phonon_line_eV": 0.86, "relaxation_energy_eV": 0.05, "mean_phonon_energy_meV": null, "huang_rhys_factor": null, "classical_barrier_to_nonradiative_capture_eV": null, "emission_peak_if_radiative_eV": 0.81, "emission_width_at_300_K_eV": 0.12}}, "ground_state": {"method": "r²SCAN", "program": "our DFT code", "energy_above_hull_meV_per_atom": 0, "magnetic_order": "none"}, "notes_on_the_results": {"notes": ["Charges from +1 to −3 were calculated, in a supercell of 48 atoms whose images lie 9.9 Å apart. There, at one mean-value k-point, away from Γ, VASP relaxed 19 defect structures with PBEsol, and then, with r²SCAN, the best at each charge that the defect held. A relaxation stops, often at its first step in the second functional, once it is predicted to gain under 4 meV more in the first or 8 meV in the second, and that gain is counted. One that runs out of steps may have up to 50 meV left. The size correction (after Kumagai and Oba) uses a static permittivity of 19.9.", "Aligned by the mean electrostatic potential, HSE06's valence-band top lies 0.25 eV below r²SCAN's, and its conduction-band bottom 0.11 eV above r²SCAN's, whose gap is 1.31 eV with the supercell's settings. These values leave out spin–orbit coupling, which hardly changes the ground state's gap. Unless it is said below, a deep level stays put while those edges move, so its depth changes by that edge's shift.", "At a charge of +1, it has 1 P at 1.68 Å and 3 Pt at 2.52 Å, where P had 1 P at 2.18 Å and 3 Pt at 2.40 Å, and lies 0.3 Å off the site. At a charge of 0, with one unpaired electron and 37% of the atoms' spin on two Pt, it has 1 P at 1.66 Å and 2 Pt at 2.45 to 2.56 Å, where P had 1 P at 2.18 Å and 3 Pt at 2.40 Å (of which 1 Pt is now 2.60 Å away), and lies 0.3 Å off the site. At a charge of −1, it has 1 P at 1.64 Å and 1 Pt at 2.36 Å, where P had 1 P at 2.18 Å and 3 Pt at 2.40 Å (of which 2 Pt are now 2.61 to 2.70 Å away), and lies 0.4 Å off the site.", "At a charge of 0 the defect can capture a hole from the valence-band top, which frees 0.86 eV. The atoms then move, by 0.9 amu^½ Å in mass-weighted distance, and give 0.05 eV to phonons, so the emission peaks at 0.81 eV. They relax too little within the cell for the phonons' energy to be told from noise, but by a classical estimate the band is 0.12 eV wide at half its height at 300 K. As it came, that energy is 39 meV, for a Huang–Rhys factor of 1.3, which is only for information. The two states' parabolas cross 3.4 eV up, which is the classical barrier to capture without light. Any error in HSE06's gap passes into these energies. With so little relaxation the barrier can't be told from noise either. In our tests in GaN, this method's emission peaks were 0.15 to 0.9 eV too low.", "These further numbers aren't settled. A state at a charge of −2 isn't counted, since a carrier is too loosely held for this method to be trusted on its energy. If it is counted, then by r²SCAN's own states, at +1, 0, −1, −2 and −3, (−1/−2) lies 0.01 eV below the conduction-band bottom. A carrier in a wide orbital is counted from its band edge there, and moves with it from r²SCAN to HSE06. The energy of so spread an electron depends on the cell. At its one k-point, the perfect crystal's lowest empty level lies 0.18 eV above the conduction-band bottom.", "At a charge of −3, where it isn't stable, the last carriers may be the band's own, which only so small a cell holds near the defect. Only the nearest neighbours are listed, so longer bonds may be left out.", "The remaining notes are on the crystal's structure and ground state.", "Learned potentials relaxed some other structures of this formula and put them higher, and DFT didn't calculate them, so one may still be lower."]}, "run_times": {"this_property": ["Our DFT code, r²SCAN single point (12 atoms, 54 k-points): 6 s on 4 vCPUs (AMD EPYC).", "Our DFT code, HSE06 single point with band energies (12 atoms, 5×5×5 k-mesh, bands at 4 k-points): 63 s on 16 vCPUs (AMD EPYC).", "Our DFT code, r²SCAN single point with band energies (12 atoms, 5×5×5 k-mesh, bands at 4 k-points): 5 s on 4 vCPUs (AMD EPYC).", "Our DFT code, r²SCAN DFPT Γ-point phonons, permittivity and Born charges with their ground state (12 atoms, 5×5×5 k-mesh, 8×8×8 k-mesh for the density and further k-points of its own for the field's response): 48 s on 16 vCPUs (AMD EPYC).", "pydefect, finite-size charge corrections, 24 runs: 2 to 4 s each on 4 vCPUs (Intel Xeon), summing to 52 s.", "Its runs, timed or not, include those on the perfect crystal, and any on an element, but not those behind its hull of competing phases."]}}